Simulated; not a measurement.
{"formula": "SrAgScSe3", "space_group": "P2_1/m", "property": "lattice thermal conductivity", "of": {"temperature_K": 300}, "method": {"name": "the phonons' Boltzmann equation with three-phonon, four-phonon and isotope scattering, and wave-like tunnelling between branches, on forces from r²SCAN", "program": "The DFT code, phono3py 4.13 and FourPhonon 1.3, with our own scripts for the force constants", "known_error": "In our test of r²SCAN near 300 K on 7 crystals with such strongly damped phonons, it was typically a factor of 1.4 from the measured value, and mostly too low."}, "notes": ["The crystal is taken as perfectly ordered, and any mixing of its elements on one kind of site, as in a solid solution, would usually lower the conductivity, and greatly if their masses differ widely.", "The conductivity is a mean over directions, for the perfect lattice as it is at 0 K, whether or not that survives to this temperature.", "The force constants were fitted to the forces in 118 randomly displaced supercells, with Born charges found by perturbation theory with r²SCAN.", "The strongest bonds set the cubic forces' share, which says little of a loosely held atom.", "The carriers' medians are weighted by the heat that each mode carries, and that of the free path needn't be the product of the other two. These medians follow whichever modes still carry the heat, so more scattering can raise them.", "Branches are counted from the lowest at each wavevector.", "The phonons' mesh has 735 wavevectors, and a listed mode's share of the heat is that of all its equivalent wavevectors together. The modes nearest Γ also stand for the longer waves that the mesh misses, so their shares, and those of the lowest frequencies, depend on the mesh.", "Tunnelling between branches is in the conductivity, and is left out of the shares of the heat and of the medians.", "An element's sites are numbered in the order in which the structure lists them.", "Wavevectors q are in the reciprocal axes of the conventional cell.", "The remaining notes are on the crystal's structure and ground state.", "r²SCAN puts Cu's and Ag's filled d levels too high, so such a compound's gap is typically 0.6 to 1.1 eV too narrow, and can close."], "caution": "Some of these results are doubtful; see the notes after them.", "structure": {"cell": {"a": 8.125, "b": 4.069, "c": 9.232, "beta": 105.75}, "sites": [["Ag", "2e", 0.0919, 0.25, 0.089], ["Sr", "2e", 0.212, 0.25, 0.7521], ["Sc", "2e", 0.6774, 0.25, 0.6604], ["Se", "2e", 0.1021, 0.25, 0.3728], ["Se", "2e", 0.5551, 0.25, 0.3545], ["Se", "2e", 0.7231, 0.25, 0.9675]], "relaxed_in": "r²SCAN", "starting_structure": "a calculated one from the Alexandria database"}, "values": {"conductivity_W_per_m_K": 1.2, "conductivity_by_axis_W_per_m_K": {"a": 1.0, "b": 1.6, "c": 0.93}, "principal_conductivities_W_per_m_K": [0.93, 1.1, 1.6], "isotopically_pure_conductivity_W_per_m_K": 1.2, "conductivity_in_100_nm_grains_W_per_m_K": 0.9, "conductivity_by_axis_within_one_100_nm_grain_W_per_m_K": {"a": 0.73, "b": 1.3, "c": 0.66}, "frequency_below_which_heat_is_carried_in_100_nm_grains_cm-1": {"50%": 39, "90%": 180}, "percent_of_heat_by_the_lowest_three_branches_in_100_nm_grains": 55, "lattice_thermal_diffusivity_mm2_per_s": 0.72, "isochoric_heat_capacity_MJ_per_m3_K": 1.63, "heat_carriers": {"median_free_path_nm": 22, "median_speed_km_per_s": 2.0, "median_lifetime_ps": 11, "percent_of_heat_capacity_that_carries_half_the_heat": 0.48}, "frequency_below_which_heat_is_carried_cm-1": {"50%": 30, "90%": 145}, "percent_of_heat_by_frequency_cm-1": {"0 to 25": 41, "25 to 50": 27, "50 to 75": 6, "75 to 100": 7, "100 to 125": 7, "125 to 150": 3, "150 to 175": 2, "175 to 200": 2, "200 to 225": 3, "over 225": 3}, "percent_of_heat_by_branch": {"1": 27, "2": 21, "3": 19, "4": 2, "5": 2, "6": 1, "7 to 36": 28}, "modes_that_carry_the_most_heat": [{"branch": 1, "at": "q = (1/7, 0, 0)", "equivalent_wavevectors": 2, "frequency_cm-1": 14, "speed_km_per_s": 2.2, "lifetime_ps": 110, "percent_of_heat": 4.1}, {"branch": 3, "at": "q = (0, 1/15, 0)", "equivalent_wavevectors": 2, "frequency_cm-1": 24, "speed_km_per_s": 4.1, "lifetime_ps": 33, "percent_of_heat": 3.9}, {"branch": 1, "at": "q = (0, 0, 1/7)", "equivalent_wavevectors": 2, "frequency_cm-1": 11, "speed_km_per_s": 2.3, "lifetime_ps": 110, "percent_of_heat": 3.9}, {"branch": 1, "at": "q = (0, 1/15, 0)", "equivalent_wavevectors": 2, "frequency_cm-1": 12, "speed_km_per_s": 2.2, "lifetime_ps": 71, "percent_of_heat": 2.5}, {"branch": 2, "at": "q = (0, 0, 1/7)", "equivalent_wavevectors": 2, "frequency_cm-1": 12, "speed_km_per_s": 2.3, "lifetime_ps": 70, "percent_of_heat": 2.4}, {"branch": 3, "at": "q = (1/7, 0, 0)", "equivalent_wavevectors": 2, "frequency_cm-1": 19, "speed_km_per_s": 2.8, "lifetime_ps": 37, "percent_of_heat": 2.3}, {"branch": 2, "at": "q = (1/7, 1/15, −1/7)", "equivalent_wavevectors": 4, "frequency_cm-1": 21, "speed_km_per_s": 2.2, "lifetime_ps": 38, "percent_of_heat": 2.2}, {"branch": 1, "at": "q = (1/7, 1/15, 0)", "equivalent_wavevectors": 4, "frequency_cm-1": 16, "speed_km_per_s": 1.9, "lifetime_ps": 52, "percent_of_heat": 2.2}], "heat_capacity_weighted_anharmonic_linewidth_percent_of_frequency": 4.6, "cubic_forces_at_classical_thermal_displacements_percent_of_harmonic": 21, "four_phonon_percent_of_heat_carrying_phonons_scattering": 13, "tunnelling_percent_of_conductivity": 17}, "ground_state": {"method": "r²SCAN", "program": "dft", "energy_above_hull_meV_per_atom": 18, "magnetic_order": "none"}, "notes_on_the_results": {"notes": ["The direction of the lowest principal value lies 13° from c.", "The conductivity would be 14% higher without four-phonon scattering, and unchanged in the relaxation-time approximation.", "Our own correction for the longest sound waves, which phono3py's mesh samples poorly, gives 14% of the conductivity.", "The grains' walls are taken to scatter every phonon. The conductivity in grains includes 0.20 W/(m K) of tunnelling, which was calculated again with the walls' scattering added to the modes' widths. The values by axis within one grain include tunnelling.", "Tunnelling isn't calculated again for the mean values without four-phonon scattering and with one isotope of each element, but is held at 0.19 W/(m K).", "By the fitted force constants, the lowest optical mode at Γ is 44 cm⁻¹, moving the atoms mostly along a, with 43% of its kinetic energy on Ag, 33% on Se (14% on Se3 and 11% on Se1) and 21% on Sr; and the lowest mode of the waves that double the cell, at q = (1/2, 0, 1/2), is 21 cm⁻¹, with 49% of its kinetic energy on Se (26% on Se3 and 15% on Se2) and 36% on Ag. Under 40 cm⁻¹ the fit can be off by tens of cm⁻¹, and can hide a weak instability. A mode can be low because its atoms are heavy, so these shares needn't show which atom is held most loosely.", "At 300 K its phonons are strongly damped. Heat then also shifts their frequencies, which is left out, and can change the value by a third or more.", "A separate calculation of its harmonic spectrum, by frozen waves, found no imaginary mode at its own wavevectors."]}, "run_times": {"this_property": ["Drawing of randomly displaced supercells: 1 s on 4 vCPUs (AMD EPYC).", "r²SCAN single point, 90 runs: from 11 s (60 atoms, 4 k-points) to 52 s (60 atoms, 18 k-points) on 16 vCPUs, summing to 31 min.", "r²SCAN single point, 32 runs: from 23 s to 38 s (both of those: 36 atoms, 2×2×2 k-mesh) on 4 vCPUs (AMD EPYC), summing to 17 min.", "r²SCAN DFPT permittivity and Born charges with their ground state (12 atoms, 80 k-points, further k-points of its own for the field's response): 90 s on 16 vCPUs (AMD EPYC).", "phono3py and FourPhonon, phonon Boltzmann transport with three-phonon scattering and randomly sampled four-phonon processes, after a fit of force constants to given forces (12 atoms, 735 three-phonon q-points): 5.2 min on 16 vCPUs (AMD EPYC).", "Together these used 11 vCPU-hours."]}}